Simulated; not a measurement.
{"formula": "CaCuZn", "space_group": "Pnma", "property": "Bader charges", "method": {"name": "r²SCAN, with Bader's analysis of the density", "program": "our DFT code", "known_error": "In our tests on over 100 crystals, our DFT code's and VASP's mean charges of an element differed by 0.01 e in the median, and by about 0.3 e at most, in perchlorates, where our DFT code's match a calculation with all the electrons."}, "notes": ["A Bader charge is not an oxidation state: in a salt it's usually smaller, and in an alloy it also counts how the atoms share the space.", "Our own script averages the atoms' charges, and gives any maximum of the density on a bond between two like atoms of a non-metal or metalloid to those atoms.", "Electrons between the atoms, as in an electride, count as an atom's unless the density has a maximum there."], "values": {"mean_charges_e": {"Ca": 1.34, "Cu": -0.82, "Zn": -0.52}, "mean_basin_volumes_Å3": {"Ca": 14.3, "Cu": 22.1, "Zn": 21.6}}, "structure": {"cell": {"a": 7.204, "b": 4.413, "c": 7.311}, "sites": [["Ca", "4c", 0.0075, 0.25, 0.1953], ["Cu", "4c", 0.3143, 0.25, 0.9108], ["Zn", "4c", 0.1786, 0.25, 0.5845]], "relaxed_in": "r²SCAN", "starting_structure": "a calculated one from the Open Quantum Materials Database"}, "ground_state": {"method": "r²SCAN", "program": "our DFT code", "energy_above_hull_meV_per_atom": 10, "magnetic_order": "none"}, "run_times": {"this_property": ["Our DFT code, r²SCAN single point with Bader charges (12 atoms, 400 k-points): 17 s on 16 vCPUs (AMD EPYC)."]}}